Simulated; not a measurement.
{"formula": "Cs2Hg6S7", "space_group": "P4_2nm", "property": "an insulator's optical gap, which is its quasiparticle gap less the exciton's binding", "method": {"name": "G₀W₀ with the Wannier–Mott model, starting from the crystal as relaxed in r²SCAN+rVV10", "program": "dft", "as_run": ["Optical gap by G₀W₀, with the Wannier–Mott model in place of the Bethe–Salpeter equation, in the DFT code, from r²SCAN's states on its structure from r²SCAN+rVV10. Spin–orbit coupling, phonons and the ions' screening are left out."], "by_quantity": ["optical gap: G₀W₀ and the Wannier–Mott model, for the lowest exciton, which may be dark or indirect; with the binding by the Wannier–Mott model"], "in_general": "The lowest singlet exciton's binding energy is taken off G₀W₀'s gap from r²SCAN, which copper can make 1 eV too low. Spin–orbit coupling, phonons and the ions' screening are left out. The result missed 45 measured optical gaps above 3 eV by 0.4 eV on average, against HSE06's 0.8. It was 0.3 eV too high in d⁰ and f⁰ oxides under 5 eV, probably partly because our basis is incomplete, and averaged 0.3 too low above 5 eV. The DFT code calculates the quasiparticle levels and solves the equation. Our own scripts extrapolate both in k-points and basis, subtract the binding from the gap, and use the Wannier–Mott formula for an exciton that is too wide.", "caveats": ["No parameter was fitted to measurement, but r²SCAN is G₀W₀'s usual start here because it came nearest to measured gaps in tests, which may have included this crystal."]}, "notes": ["Optical gap by G₀W₀, with the Wannier–Mott model in place of the Bethe–Salpeter equation, in the DFT code, from r²SCAN's states on its structure from r²SCAN+rVV10. Spin–orbit coupling, phonons and the ions' screening are left out."], "values": {"optical_gap_by_G₀W₀_and_the_Wannier–Mott_model_in_eV": "1.69 (with the binding by the Wannier–Mott model)", "energy_of_the_lowest_direct_exciton_by_G₀W₀_and_the_Wannier–Mott_model_in_eV": 1.69, "excess_of_the_least_direct_gap_over_the_band_gap_by_G₀W₀_before_the_exciton_in_eV": 0, "binding_energy_of_the_exciton_that_the_optical_gap_counts_in_eV": "0.04 (by the Wannier–Mott model)", "band_gap_by_G₀W₀_before_the_exciton_in_eV": 1.73, "is_found_to_have_a_dark_or_weak_lowest_exciton_with_no_bright_line_within_0.4_eV_(counted_as_no_if_its_brightness_isn't_calculated)": false}, "structure": {"cell": {"a": 14.006, "c": 4.173}, "sites": [["Cs", "4c", 0.1694, 0.1694, 0], ["Hg", "4c", 0.4014, 0.4014, 0.1083], ["Hg", "8d", 0.0749, 0.652, 0.0085], ["S", "2a", 0, 0, 0.284], ["S", "4c", 0.3163, 0.3163, 0.5061], ["S", "8d", 0.0205, 0.3062, 0.5077]], "relaxed_in": "r²SCAN+rVV10", "starting_structure": "a measured one from the Crystallography Open Database"}, "notes_on_the_results": {"notes": ["Band gap by G₀W₀: 1.73 eV, direct, at Γ.", "The bands' curvature at r²SCAN's least direct gap suggests an exciton with a radius of 24 Å, too wide for the equation's k-meshes, so the equation wasn't tried. The Wannier–Mott model stands in, with r²SCAN's masses and an electronic permittivity of 6.61 by perturbation theory. It gives a binding energy of 0.04 eV. The exciton's brightness isn't calculated.", "Optical gap: 1.69 eV, with a numerical error of about 0.08 eV.", "Spin–orbit coupling changes r²SCAN's gap by under 0.02 eV, which isn't included."], "on_the_method": {"caveats": ["The bands' curvature at r²SCAN's least direct gap suggests an exciton with a radius of 24 Å, too wide for the equation's k-meshes, so the equation wasn't tried. The Wannier–Mott model stands in, with r²SCAN's masses and an electronic permittivity of 6.61 by perturbation theory. It gives a binding energy of 0.04 eV."], "uncertainty_of_the_calculation": {"optical gap": "0.08 eV"}}}, "run_times": {"this_calculation": ["G₀W₀@r²SCAN quasiparticle energies with their ground state, 3 runs (30 atoms): from 1.8 min (2 k-points, 2,039 bands, 100 eV screening cutoff) to 2.5 min (2 k-points, 2,180 bands, 105 eV screening cutoff) on 16 vCPUs, summing to 6.5 min.", "G₀W₀@r²SCAN quasiparticle energies with their ground state, 3 runs (30 atoms): from 3.8 min (10 k-points, 2,039 bands, 100 eV screening cutoff) to 12 min (2 k-points, 7,973 bands, 260 eV screening cutoff) on 60 vCPUs (AMD EPYC), summing to 20 min.", "r²SCAN+rVV10 single point with band energies (30 atoms, 32 k-points, bands at 4 k-points): 26 s on 16 vCPUs (Intel Xeon).", "r²SCAN single point (30 atoms, 12 k-points): 19 s on 4 vCPUs (AMD EPYC).", "r²SCAN single point (30 atoms, 81 k-points): 19 s on 16 vCPUs (AMD EPYC).", "r²SCAN single point with band energies, 2 runs (30 atoms): 59 s (32 k-points, bands at 45 k-points) and 61 s (81 k-points, bands at 53 k-points) on 16 vCPUs (AMD EPYC).", "r²SCAN single point with band energies, 2 runs (30 atoms, 32 k-points): 23 s (bands at 1 k-point) and 28 s (bands at 3 k-points) on 4 vCPUs (AMD EPYC).", "r²SCAN DFPT permittivity and Born charges with their ground state (30 atoms, 56 k-points, 648-point k-mesh for the field's response in a reduced basis): 13 min on 16 vCPUs (AMD EPYC).", "r²SCAN+SOC single point with band energies (30 atoms, 20 k-points, with a search for the band edges over many further k-points): 2.3 min on 16 vCPUs (AMD EPYC).", "Together these used 27 vCPU-hours."]}}